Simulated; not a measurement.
{"formula": "TiV3Ga2", "space_group": "C2/m", "property": "Bader charges", "method": {"name": "r²SCAN, with Bader's analysis of the density", "program": "our DFT code", "known_error": "In our tests on over 100 crystals, our DFT code's and VASP's mean charges of an element differed by 0.01 e in the median, and by about 0.3 e at most, in perchlorates, where our DFT code's match a calculation with all the electrons."}, "notes": ["Sites are numbered by element in the order of the structure's list, and are given only where an element's atoms differ by 0.05 e or more.", "A Bader charge is not an oxidation state: in a salt it's usually smaller, and in an alloy it also counts how the atoms share the space.", "Our own script averages the atoms' charges, and gives any maximum of the density on a bond between two like atoms of a non-metal or metalloid to those atoms.", "Electrons between the atoms, as in an electride, count as an atom's unless the density has a maximum there.", "The remaining notes are on the crystal's structure and ground state.", "r²SCAN can give a metal moments that are too large, or that the real one lacks, and can choose the wrong order."], "values": {"mean_charges_e": {"Ti": 0.98, "V": 0.32, "Ga": -0.97}, "charges_of_unlike_sites_e": {"V1": 0.21, "V2": 0.35, "V3": 0.4, "Ga1": -1.02, "Ga2": -0.92}, "mean_basin_volumes_Å3": {"Ti": 11.7, "V": 13.1, "Ga": 18.1}}, "structure": {"cell": {"a": 12.685, "b": 4.225, "c": 8.751, "beta": 132}, "sites": [["Ti", "4i", 0.0887, 0, 0.4637], ["V", "4i", 0.0755, 0, 0.9389], ["V", "4i", 0.2618, 0, 0.8744], ["V", "4i", 0.4182, 0, 0.7858], ["Ga", "4i", 0.2324, 0, 0.3353], ["Ga", "4i", 0.4039, 0, 0.2691]], "relaxed_in": "r²SCAN", "starting_structure": "a calculated one from the Alexandria database"}, "ground_state": {"method": "r²SCAN", "program": "our DFT code", "energy_above_hull_meV_per_atom": 88, "magnetic_order": "antiferromagnetic"}, "run_times": {"this_property": ["Our DFT code, r²SCAN single point with Bader charges (24 atoms, 320 k-points, spin-polarised): 2.2 min on 16 vCPUs (AMD EPYC)."]}}